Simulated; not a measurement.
{"formula": "Zn5Ga2Al", "space_group": "Pbam", "property": "electric field gradients and quadrupole couplings", "method": {"name": "r²SCAN", "program": "dft", "known_error": "In our tests on 74 crystals, 83 quadrupole couplings of various elements lay typically 10% from the measured ones, and within 25% four times in five, though small ones can be far off."}, "caution": "Some of these results are doubtful; see the notes after them.", "structure": {"cell": {"a": 5.588, "b": 11.124, "c": 3.926}, "sites": [["Zn", "2a", 0, 0, 0], ["Zn", "4g", 0.0008, 0.2487, 0], ["Zn", "4h", 0.2473, 0.8739, 0.5], ["Ga", "4h", 0.2499, 0.1255, 0.5], ["Al", "2c", 0, 0.5, 0]], "relaxed_in": "r²SCAN", "starting_structure": "a calculated one from the Alexandria database"}, "values": {"sites": null}, "ground_state": {"method": "r²SCAN", "program": "dft", "energy_above_hull_meV_per_atom": 63, "magnetic_order": "none"}, "notes_on_the_results": {"notes": ["The gradients are for atoms at rest. Vzz is the tensor's principal value of largest size, in 10²¹ V/m², and η its asymmetry. C_Q is the size of eQVzz/h, for ²⁷Al, which has spin 5/2 and Q = +146.6 mb (Stone, IAEA, INDC(NDS)-0833, 2021). A site's number counts its element's sites in the structure's order. None is given as a value, since a gradient at Al didn't settle.", "The gradient at Al didn't settle, since its Vzz of about −0.05 changes by 0.06 on a coarser mesh of k-points.", "Vzz at other sites: Zn1 −0.69, Zn2 −0.46, Zn3 +0.49, Ga +1.20.", "At another element's site that isn't called unsure, a coarser mesh of k-points may change the gradient by up to a quarter, or by 0.04 × 10²¹ V/m² where it is small."]}, "run_times": {"this_property": ["r²SCAN single point with electric field gradients, 2 runs (16 atoms): 10 s (378 k-points) and 22 s (704 k-points) on 16 vCPUs (AMD EPYC)."]}}